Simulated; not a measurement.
{"formula": "SrCeI4", "space_group": "C2/c", "property": "surface energy and work function", "of": {"face": "(1 1 0)", "termination": "SrI, with I at 0.47 Å beneath it as cut"}, "method": {"name": "r²SCAN on a slab", "program": "dft", "known_error": "In our r²SCAN tests on four faces of Fe and Ni, work functions were 0.25 to 1.0 eV too low, and Fe's mean surface energy matched measurement; other magnets' are untested."}, "notes": ["The slab was started in the crystal's magnetic order, and no other was tried at the face.", "Its f electrons can settle in other orbitals than the crystal's, which isn't checked directly. In our tests that moved a metal's surface energy by about 0.1 J/m², and made an oxide's far too high.", "The surface stress is rough: in our test on one face of a metal, it went from 0.8 to 1.9 N/m with the mesh and the thickness.", "The moments are sizes, for each element's outermost atoms, however deep those lie. Each is within a sphere whose radius is about 0.4 of its atom's shortest bond, so a change in that bond at the face changes the value by that alone.", "The cut breaks 9.2 Sr–I (3.36 to 3.56 Å) bonds per nm², for the two new faces together.", "The slab's atoms weren't shaken in DFT, so any distortion that orders the orbitals at the face may have been missed. In our tests with a U on six faces whose ions have a choice of orbitals, shaking lowered two surface energies, by 12 and 23%.", "The slab is bare and stoichiometric. A learned potential (PET-OMat) chose its cut and starting positions, from which r²SCAN relaxed it. A reconstruction may have been missed, and no other thickness was tried.", "The values leave out spin–orbit coupling.", "The remaining notes are on the crystal's structure and ground state.", "r²SCAN leaves the 4f electron of trivalent Ce at the Fermi level, which can make an insulator a metal. A partly filled 4f shell has several states in r²SCAN, and a calculation can end in one that is up to 0.1 eV per atom above the lowest.", "Without a U, r²SCAN can turn an insulating oxide or halide with moments into a metal.", "r²SCAN can give a metal moments that are too large, or that the real one lacks, and can choose the wrong order."], "caution": "Some of these results are doubtful; see the notes after them.", "structure": {"cell": {"a": 10.354, "b": 15.004, "c": 7.539, "beta": 124.72}, "sites": [["Sr", "4e", 0, 0.1356, 0.25], ["Ce", "4e", 0, 0.5014, 0.25], ["I", "8f", 0.1233, 0.3224, 0.5883], ["I", "8f", 0.1943, 0.0614, 0.7612]], "relaxed_in": "r²SCAN", "starting_structure": "a measured one from the Crystallography Open Database", "slab": {"atoms": 48, "thickness_A": 14.8, "surface_cell": {"a": 9.77, "b": 13.57, "gamma": 101.4}}}, "values": {"surface_energy_J_per_m2": 0.2, "work_function_eV": 2.71, "tensile_surface_stress_averaged_over_directions_N_per_m": 0.2, "outer_atoms_move_out_from_slab_middle_A": {"I": 0.06, "Sr": -0.61}, "moment_within_spheres_of_topmost_atoms_μB": {"Ce": 1.48}, "their_moment_within_spheres_in_the_crystal_μB": {"Ce": 1.43}}, "ground_state": {"method": "r²SCAN", "program": "dft", "energy_above_hull_meV_per_atom": 0, "magnetic_order": "antiferromagnetic"}, "notes_on_the_results": {"notes": ["The atoms of so soft a crystal can stay where the learned potential left them, with forces under the limit, so the outer atoms' moves are unsure.", "In r²SCAN+U (U = 1 eV on Ce) the crystal is a metal. Here it's relaxed and cut without the U, which our slabs keep only for closed shells, or for magnets with a clear gap. The slab's d or f electrons may still have settled in other orbitals than the crystal's, which isn't checked directly.", "The remaining notes are on the crystal's structure and ground state.", "In its magnetic order, a distortion shifts atoms by up to 0.01 Å, which is averaged out in the structure that is given."]}, "run_times": {"this_property": ["The learned potential PET-OMat, first guess at the structure, which DFT may not use (24 atoms): 17 s on 4 vCPUs (AMD EPYC).", "The learned potential PET-OMat, screening and relaxations of candidate slabs, 3 runs (at most 96 atoms): from 84 s (1 face) to 4.8 min (15 faces) on 16 vCPUs (AMD EPYC), summing to 8.1 min.", "r²SCAN relaxation in a fixed cell, 4 runs (48 atoms, 12 k-points, spin-polarised, cell with vacuum): from 7.6 min (4 steps) to 25 min (6 steps) on 16 vCPUs (Intel Xeon), summing to 55 min.", "r²SCAN single point, 7 runs (spin-polarised): from 12 min (24 atoms, 216 k-points) to 26 min (48 atoms, 24 k-points, cell with vacuum) on 16 vCPUs (Intel Xeon), summing to 2.0 h.", "Together these used 49 vCPU-hours.", "These runs were for 4 cuts of its faces together."]}}